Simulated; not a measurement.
{"formula": "K3Re2OBr10", "space_group": "I422", "property": "band gap", "method": {"name": "HSE06, without phonons or spin–orbit coupling", "program": "dft", "known_error": "In our one test on a magnet of a 4d or 5d metal HSE06's gap was about 2 eV wider than the measured one, and in 44 magnetic insulators of 3d metals it missed by 0.7 eV on average."}, "notes": ["Whether the gap is direct is judged in the zone of the magnetic cell, which is twice as large as the crystal's primitive cell and folds its bands.", "HSE06 with spin–orbit coupling isn't set up here for magnets.", "Spin–orbit coupling, which is left out, may change this gap.", "An atomic sphere holds only a third to three quarters of a 4d or 5d ion's spin.", "The remaining notes are on the crystal's structure and ground state.", "The magnetic orders were compared without spin–orbit coupling, which is strong on Re, and can change which is lowest.", "r²SCAN+rVV10 can choose the wrong magnetic order, or give one to a crystal that really has none."], "caution": "The crystal's structure or ground state is in some doubt; see the notes after the results.", "structure": {"cell": {"a": 7.127, "c": 18.44}, "sites": [["K", "2a", 0, 0, 0], ["K", "4d", 0, 0.5, 0.25], ["Re", "4e", 0, 0, 0.4015], ["O", "2b", 0, 0, 0.5], ["Br", "4e", 0, 0, 0.2621], ["Br", "16k", 0.1822, 0.3005, 0.396]], "relaxed_in": "r²SCAN+rVV10", "starting_structure": "a calculated one, made by putting other elements into a structure from the Materials Project or the Crystallography Open Database and relaxing it with the learned potential PET-OMat"}, "values": {"band_gap_eV": 1.26, "gap_type": "indirect", "least_direct_gap_eV": 1.32, "band_gap_with_spin_orbit_eV": null, "sizes_of_the_largest_moments_within_atomic_spheres_μB": {"Re": 0.95, "O": 0.15}}, "ground_state": {"method": "r²SCAN+rVV10", "program": "dft", "energy_above_hull_meV_per_atom": 42, "band_gap_eV": 0.33, "band_gap_with_spin_orbit_eV": 0.3, "magnetic_order": "antiferromagnetic", "kind_of_order_is_decided_in_this_method": false}, "notes_on_the_results": {"notes": ["The remaining notes are on the crystal's structure and ground state.", "The crystal's relaxation began in space group I4/mmm with 16 atoms in the primitive cell, and didn't keep that symmetry.", "The magnetic order is undecided, since the states that were compared may fill their orbitals differently.", "Against the structure on which the magnetic orders were first compared, the lowest one's relaxation strains the crystal by up to 4.0% and shifts atoms by up to 0.63 Å."]}, "run_times": {"this_property": ["HSE06 single point with band energies (32 atoms, 8 k-points, bands at 3 k-points, spin-polarised): 26 min on 32 vCPUs (Intel Xeon)."]}}